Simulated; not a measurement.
{"formula": "Mn3GeCl8", "space_group": "R-3m", "property": "band gap and magnetic moments under pressure", "method": {"name": "r²SCAN+U+rVV10 (U = 1.7 eV on Mn), from cells of slightly less and more volume with the shape and atoms relaxed, at 0 K", "program": "dft", "known_error": "In our tests of r²SCAN on nine mostly stiff crystals without moments, the gap's dE/d ln V was on average 1.0 eV from the measured one and its dE/dP 7 meV per GPa, though a soft crystal's error per GPa can be many times that, and those tests say nothing of a magnet's slopes."}, "notes": ["Its molecules, chains or layers are only weakly bound to one another, so the modulus, and any slope per GPa, is rough.", "The remaining notes are on the crystal's structure and ground state.", "In our tests on five chlorides and bromides, the gap in r²SCAN with a U was up to 1.5 eV too narrow.", "r²SCAN+U+rVV10 can choose the wrong magnetic order, or give one to a crystal that really has none."], "caution": "Some of these results are doubtful; see the notes after them.", "structure": {"cell": {"a": 7.492, "c": 17.425}, "sites": [["Mn", "9d", 0.5, 0, 0.5], ["Ge", "3b", 0, 0, 0.5], ["Cl", "6c", 0, 0, 0.2461], ["Cl", "18h", 0.1603, 0.8397, 0.0859]], "relaxed_in": "r²SCAN+U+rVV10 (U = 1.7 eV on Mn)", "starting_structure": "a calculated one from the Alexandria database"}, "values": {"gap_slope_with_pressure_meV_per_GPa": null, "gap_slope_with_log_volume_eV": null, "least_direct_gap_slope_with_log_volume_eV": 2.08, "log_moment_slope_with_log_volume": 0.01, "hydrostatic_bulk_modulus_GPa": 20.5}, "ground_state": {"method": "r²SCAN+U+rVV10", "program": "dft", "energy_above_hull_meV_per_atom": 26, "band_gap_eV": 3.68, "magnetic_order": "antiferromagnetic"}, "notes_on_the_results": {"notes": ["With 2% less and more volume (steps of 0.02 in ln V), and the shape and atoms relaxed, in the same magnetic order, the pressure changes by +0.45 and −0.37 GPa, which is a bulk modulus of 20.5 GPa. Each 1% of volume changes a by 0.15% and c by 0.70%.", "The r²SCAN+U+rVV10 gap changes by −42 meV when squeezed and by +18 meV when stretched. Those make no single slope. The squeezed side alone gives a dE/d ln V of 2.12 eV and the stretched side 0.92, and neither counts as a result.", "The least direct gap changes by −43 meV when squeezed and by +40 meV when stretched, so its dE/d ln V is 2.08 eV and its dE/dP is −101.5 meV per GPa.", "The integral of the spin density's size, which is 1.25 μB per atom, changes by −0.02% when squeezed and by +0.02% when stretched, so d ln m/d ln V is 0.01.", "The remaining notes are on the crystal's structure and ground state.", "The crystal's relaxation began in space group C2/m with 12 atoms in the primitive cell, and ended within 0.03 Å of the higher symmetry of space group R-3m."]}, "run_times": {"this_property": ["r²SCAN+U+rVV10 relaxation in a fixed cell, 7 runs (24 atoms, 72 k-points, spin-polarised): from 25 s (1 step) to 65 s (4 steps) on 16 vCPUs (Intel Xeon), summing to 5.3 min.", "r²SCAN+U+rVV10 single point with band energies, 3 runs (24 atoms, 72 k-points, bands at 16 k-points, spin-polarised): 28 to 42 s each on 16 vCPUs (Intel Xeon), summing to 1.8 min.", "Together these used 1.9 vCPU-hours."]}}